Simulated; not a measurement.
{"formula": "Ba2Pt4Ge3Bi", "space_group": "P-4m2", "property": "Bader charges", "method": {"name": "r²SCAN, with Bader's analysis of the density", "program": "our DFT code", "known_error": "In our tests on over 100 crystals, our DFT code's and VASP's mean charges of an element differed by 0.01 e in the median, and by about 0.3 e at most, in perchlorates, where our DFT code's match a calculation with all the electrons."}, "notes": ["Sites are numbered by element in the order of the structure's list, and are given only where an element's atoms differ by 0.05 e or more.", "A Bader charge is not an oxidation state: in a salt it's usually smaller, and in an alloy it also counts how the atoms share the space.", "Our own script averages the atoms' charges, and gives any maximum of the density on a bond between two like atoms of a non-metal or metalloid to those atoms.", "Electrons between the atoms, as in an electride, count as an atom's unless the density has a maximum there.", "The values leave out spin–orbit coupling."], "values": {"mean_charges_e": {"Ba": 1.31, "Pt": -0.95, "Ge": 0.27, "Bi": 0.34}, "charges_of_unlike_sites_e": {"Pt1": -0.82, "Pt2": -0.82, "Pt3": -1.07, "Ge1": 0.1, "Ge2": 0.36}, "mean_basin_volumes_Å3": {"Ba": 24.0, "Pt": 24.7, "Ge": 17.4, "Bi": 23.1}}, "structure": {"cell": {"a": 4.682, "c": 10.13}, "sites": [["Ba", "2g", 0, 0.5, 0.244], ["Pt", "1a", 0, 0, 0], ["Pt", "1b", 0.5, 0.5, 0], ["Pt", "2g", 0, 0.5, 0.642], ["Ge", "1c", 0.5, 0.5, 0.5], ["Ge", "2g", 0, 0.5, 0.891], ["Bi", "1d", 0, 0, 0.5]], "relaxed_in": "r²SCAN", "starting_structure": "a calculated one from the Alexandria database"}, "ground_state": {"method": "r²SCAN", "program": "our DFT code", "energy_above_hull_meV_per_atom": 70, "magnetic_order": "none"}, "run_times": {"this_property": ["Our DFT code, r²SCAN single point with Bader charges (10 atoms, 384 k-points): 46 s on 4 vCPUs (AMD EPYC)."]}}